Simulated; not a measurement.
{"formula": "SbSAt", "space_group": "Pnma", "property": "Mössbauer parameters", "of": {"nucleus": "121Sb"}, "method": {"name": "r²SCAN+rVV10", "program": "dft", "known_error": "In our tests its isomer shifts missed 16 measured ones by 0.5 mm/s on average, and its quadrupole couplings missed 83 measured ones of various elements, three of them Sb's, by 10% in the median."}, "notes": ["The parameters are for atoms at rest. Velocities are for the γ ray of 37.13 keV. The coupling is eQVzz, for the ground level's tabulated quadrupole moment Q of −543 mb (Stone, IAEA, INDC(NDS)-0833, 2021).", "The isomer shift is against InSb, from the density at the nucleus by a straight line that is fitted to the measured shifts of 16 sites. In our tests that line put InSb itself at +0.47 mm/s, and not at zero. How well it ranks similar crystals hasn't been tested.", "Spin–orbit coupling is left out, which can move the gradients at and beside Sb and At. In our tests it moved some heavy elements' by next to nothing, and Bi's in Bi₂Se₃ by over half.", "The remaining notes are on the crystal's structure and ground state.", "Nearly all the compounds of At from which the hull is built are copies of like elements' compounds, so a missing competing phase is likelier than usual.", "Spin–orbit coupling, left out unless a result names it, is strong in At. In our r²SCAN tests it raised four astatides' formation energies by 0.2 eV per At atom, lowered KAtF₄'s by as much, and narrowed the astatides' gaps by up to 0.9 eV.", "The gap in r²SCAN+rVV10 is typically 20 to 30% too narrow, by our tests.", "With spin–orbit coupling a gap in r²SCAN+rVV10 is usually too narrow, so it needn't be nearer the real one than the gap without."], "structure": {"cell": {"a": 8.759, "b": 4.141, "c": 10.37}, "sites": [["Sb", "4c", 0.1155, 0.25, 0.1218], ["S", "4c", 0.3482, 0.25, 0.4556], ["At", "4c", 0.0081, 0.25, 0.6699]], "relaxed_in": "r²SCAN+rVV10", "starting_structure": "a guess, made by putting other elements into another crystal's structure, with its cell estimated from like compounds, by learned potentials and a fit to DFT's volumes"}, "values": {"sites": {"Sb": {"isomer_shift_mm_per_s": -6.13, "quadrupole_coupling_mm_per_s": 7.96, "Vzz_1e21_V_per_m2": -18.2, "asymmetry": 0.03, "Vzz_axis": "towards a neighbouring S"}}}, "ground_state": {"method": "r²SCAN+rVV10", "program": "dft", "energy_above_hull_meV_per_atom": 0, "magnetic_order": "none"}, "notes_on_the_results": {"notes": ["By Löwdin's projections, Sb's valence shell holds 1.90 s and 2.45 p electrons, of which the p orbital along the axis of Vzz holds 0.88 electrons, and the two across it 0.79 each on average. These counts move charge from anions to cations, so they compare only between sites with like neighbours, and to about 0.03 electron. In our tests an imbalance of under 0.2 electron followed the gradient poorly. In a few test crystals an s electron was worth about −19 mm/s of shift, and a p electron +1."]}, "run_times": {"this_property": ["r²SCAN+rVV10 single point with electric field gradients (12 atoms, 108 k-points): 24 s on 4 vCPUs (Intel Xeon).", "r²SCAN+rVV10 single point (12 atoms, 108 k-points): 69 s on 4 vCPUs (Intel Xeon).", "Together these used 6.2 vCPU-minutes."]}}